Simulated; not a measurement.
{"formula": "Y3FeC4", "space_group": "Immm", "property": "magnetocrystalline anisotropy and orbital moments", "method": {"name": "r²SCAN with spin–orbit coupling, in the projected form, by second variation, summed by tetrahedra", "program": "dft", "known_error": "On 20 ferromagnetic metals in our tests, given their measured structures and orders, it had the measured easy direction for 16 and the anisotropy constant within a factor of two for 10, but another order can reverse its sign. r²SCAN has no unique form for spins that can tilt. On 60 random magnets with small cells, in the DFT code but with smearing, older PAW data and coarser k-meshes, the spin–orbit part in its multicollinear form, which we trust less, differed from the projected form's by a median of 21%, and had the other sign for 6. In the projected form, second variation came within 10% of self-consistent runs for 56 of the 58 of those that had both."}, "notes": ["The anisotropy is for 0 K, and includes the dipolar energy. We haven't tested the orbital moments against measurements.", "An element's sites are numbered as they come in the structure.", "The remaining notes are on the crystal's structure and ground state.", "r²SCAN puts the magnetic metals Cr, Fe and Co too low in energy beside many of their compounds, so one that has been made can seem unstable, most of all where that element is among its competing phases.", "r²SCAN can give a metal moments that are too large, or that the real one lacks, and can choose the wrong order."], "values": {"anisotropy_constant_MJ_per_m3": 0.47, "anisotropy_energy_meV_per_magnetic_atom": 0.32, "easy_axis": "[0 0.04 1]", "hard_axis": "a", "direction_is_clear_of_the_k_point_error": true, "orbital_moments_μB": {"spins along [0 0.04 1]": {"Y2": 0.001, "Fe": 0.061}, "spins along [0 1 −0.01]": {"Y2": 0.003, "Fe": 0.05}}}, "structure": {"cell": {"a": 3.771, "b": 4.562, "c": 12.834}, "sites": [["Y", "2a", 0, 0, 0], ["Y", "4j", 0.5, 0, 0.3141], ["Fe", "2c", 0.5, 0.5, 0], ["C", "8l", 0, 0.3413, 0.3778]], "relaxed_in": "r²SCAN", "starting_structure": "a calculated one from the Alexandria database"}, "ground_state": {"method": "r²SCAN", "program": "dft", "energy_above_hull_meV_per_atom": 120, "magnetic_order": "antiferromagnetic"}, "notes_on_the_results": {"notes": ["In the calculated order, spins are parallel out to 3.77 Å, and opposed in all of the Fe–Fe pairs at 4.56 Å and in all at 5.92 Å. The real crystal's pattern can be another.", "Spin–orbit coupling is added to the collinear state by second variation. In r²SCAN the spin moments within atomic spheres are Fe ±2.68 μB.", "The easiest direction is [0 0.04 1]. Spins along [0 1 −0.01] cost 0.324 meV per magnetic atom more, and along a, the hardest, 1.000. The barrier between the first two is K = 0.47 MJ/m³, to within about 0.01 from the k-points and how they are summed. The order has less symmetry than the crystal, and this is for the domain whose spins are reversed by the shortest step along [1 1 −1] and kept by that along [111].", "In meV per magnetic atom, the energy along [0 1 −0.01] less that along [0 0.04 1] is made of +0.288 from spin–orbit coupling in second variation with smearing, +0.015 from removing the smearing and +0.022 from the dipolar fields between the atoms (without a sample's shape). Half the change in each element's spin–orbit energy is Y +0.014, Fe +0.264, C +0.009. That splits what two elements cause together equally between them, and would add up to the first part if second order were exact.", "Orbital moments are means over a site's atoms, projected on orthogonalised (Löwdin) atomic orbitals, in second variation, and positive where parallel to the atom's spin.", "The dipolar part is summed over the spin density of the run without spin–orbit coupling. It leaves out each atom's field on itself, taking an atom to be all the points that lie nearest to it. With touching spheres as the atoms, it would be +0.024 meV per magnetic atom, in place of +0.022.", "In its projected form, r²SCAN sees the spin density only along the direction that is being tested, so a tilt of the spins away from that direction has no exchange field.", "The finest k-mesh has 1,440 points. The directions' energies are summed on it by tetrahedra, which have no smearing but converge more slowly with the k-mesh. The density, the spin and orbital moments and the elements' shares have a Gaussian smearing of 0.1 eV. The PAW data and the cutoff, of 561 eV, are the defaults of the DFT code."]}, "run_times": {"this_property": ["r²SCAN single point (16 atoms, 180 k-points, spin-polarised): 29 s on 8 vCPUs (Intel Xeon).", "NumPy and SciPy, dipolar sum over the spin density: 7 s on 8 vCPUs (Intel Xeon).", "r²SCAN single point with force-theorem magnetic anisotropy, continued from the converged state (16 atoms, 180 k-points, 1,440-point k-mesh for the non-self-consistent bands, spin-polarised): 4.1 min on 8 vCPUs (Intel Xeon).", "Together these used 38 vCPU-minutes."]}}